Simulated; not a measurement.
{"formula": "ZrTi2Ge", "space_group": "Cmcm", "property": "optical response and colour of a metal", "method": {"name": "r²SCAN", "program": "dft", "known_error": "In our tests on 21 metals, its reflectance near 633 nm missed the measured one by 4 percentage points in the median, but by 19 to 28 in copper, TiN and AuAl₂, and in an earlier test by 38 in VN."}, "notes": ["The spectrum is that of independent particles, without local fields or spin–orbit coupling. The free electrons' damping isn't calculated, but taken as 0.1 eV. The transitions between bands are smeared by 0.1 eV, and their lifetimes, which would smooth peaks and dips, are left out.", "A reflectance is a flat surface's at normal incidence, and the colour is that of its mirror reflection in daylight. They and ε are means over polarisations. The film is free-standing and has that mean ε, and the sunlight is AM1.5G. The sphere is far smaller than the wavelength, and a value for a range is a mean over photon energy.", "The lowest plasmon is taken as the first energy at which ε₁ rises through zero with an ε₂ under 2, or under 5 if that zero is sharp. The strongest peak of energy loss can lie far higher. Over 8 eV ε₁ often grazes zero, so the plasmon can be many eV wide, and another zero could have counted. Its energy hasn't been tested against measurement."], "caution": "The crystal's structure or ground state is in some doubt; see the notes after the results.", "structure": {"cell": {"a": 3.533, "b": 10.263, "c": 8.018}, "sites": [["Zr", "4c", 0, 0.056, 0.25], ["Ti", "8f", 0, 0.3623, 0.0406], ["Ge", "4c", 0, 0.7688, 0.25]], "relaxed_in": "r²SCAN", "starting_structure": "a calculated one from the Alexandria database"}, "values": {"unscreened_plasma_energy_of_free_electrons_eV": 3.13, "least_unscreened_plasma_energy_over_polarisations_eV": 2.03, "polarisation_of_plasmon_and_onset": "along a", "lowest_plasmon_eV": 17.43, "interband_onset_eV": null, "reflectance_percent": {"450 nm": 48, "550 nm": 49, "633 nm": 52, "650 nm": 53}, "permittivity_at_633_nm": {"ε1": 0.47, "ε2": 18}, "interband_ε2": {"0.5 eV": 42, "0.75 eV": 28, "1 eV": 28, "1.25 eV": 26, "1.5 eV": 31, "2 eV": 17, "3 eV": 15, "5 eV": 9.1}, "colour_CIELAB": {"L*": 76, "a*": 0, "b*": 1, "C*": 1}, "sunlight_absorbed_by_an_opaque_piece_percent": 46, "daylight_through_a_10_nm_film_percent": 25, "width_of_hyperbolic_range_eV": 0.0, "absorption_of_a_small_sphere_in_water_um2_per_um3": {"400 to 700 nm": 14, "700 to 1350 nm": 4.6}, "mean_interband_ε2_from_800_to_2500_nm": 29}, "ground_state": {"method": "r²SCAN", "program": "dft", "energy_above_hull_meV_per_atom": 95, "magnetic_order": "none"}, "notes_on_the_results": {"notes": ["The free electrons' plasma energy is 3.13 eV (4.0 along a, 2.0 along b and 3.0 along c). The plasmon is given for light polarised along a, where the crystal conducts best. That polarisation's ε₁ first rises through zero at 0.92 eV, but with an ε₂ of 27 that is too damped to count as a plasmon. The lowest zero that is sharp, or has little loss, is the plasmon at 17.43 eV.", "For light polarised along a, the ε₂ of the transitions between bands is already over 1 at 0.3 eV, the lowest energy that is looked at, so no onset is given. A clear window, in which it stays under 1 just above the plasmon, is looked for only where the plasmon lies under 5 eV.", "At 633 nm, by axis, ε is −0.60 + 17i along a, −3.9 + 19i along b and 5.9 + 18i along c. Depending on the polarisation, it reflects 52% along a, 57% along b and 48% along c, a contrast of 9 points.", "The absorption of a small sphere of it in water has no strong, clear peak between 0.5 and 5 eV, but rises to 53 μm² per μm³ by 5 eV. The sphere's plasmon needs ε₁ near −3.5 and a small ε₂.", "From 4.71 eV to 5.82 eV, ε₁ is negative for one polarisation and positive for another, and that is the widest of several such stretches. But to count as hyperbolic it has to be larger in size than ε₂ in both, and no such range is 0.05 eV wide. Within that stretch it comes nearest at 5.40 eV, where ε is −1.9 + 8.0i along a, 1.7 + 8.0i along b and −3.1 + 7.4i along c.", "The remaining notes are on the crystal's structure and ground state.", "Another structure of this formula, one from Alexandria in space group Cmcm too but with its atoms arranged differently, lies 91 meV per atom below the crystal."]}, "run_times": {"this_property": ["r²SCAN single point with independent-particle optics (8 atoms, 432 k-points, 216-point k-mesh for the optics, 125 bands, k·p interpolation between the k-points): 2.0 min on 4 vCPUs (Intel Xeon)."]}}